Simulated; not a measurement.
{"formula": "K3Ta3O6(BO3)2", "space_group": "P-62m", "property": "band gap", "method": {"name": "HSE06, without phonons or spin–orbit coupling, but for the values that name the coupling", "program": "dft"}, "notes": ["The change that spin–orbit coupling makes to the gap is from HSE06 made self-consistent with it."], "structure": {"cell": {"a": 8.804, "c": 3.904}, "sites": [["K", "3f", 0.4045, 0, 0], ["Ta", "3g", 0.7537, 0, 0.5], ["B", "2d", "1/3", "2/3", 0.5], ["O", "3f", 0.7367, 0, 0], ["O", "3g", 0.1802, 0, 0.5], ["O", "6k", 0.1879, 0.6846, 0.5]], "relaxed_in": "r²SCAN", "starting_structure": "a measured one from the Crystallography Open Database"}, "values": {"band_gap_eV": 4.23, "gap_type": "indirect", "valence_top_at": "A", "conduction_bottom_at": "Γ", "least_direct_gap_eV": 4.39, "least_direct_gap_at": "Γ", "band_gap_with_spin_orbit_eV": 4.21, "least_direct_gap_with_spin_orbit_eV": 4.37}, "measured": ["The measured optical gap is 4.2 eV, at an unstated temperature, taken here to be of the form with space group P-62m (Kurihara et al., Chemistry Letters, 2006).", "A measured optical gap includes the effect of vibrations, which usually narrow it, by as much as 1 eV in the widest gaps. The exciton's binding lowers it too, and only some calculations include that. It can lie above a calculated one where the gap is indirect or forbidden, or where it is read from a Tauc plot, which depends on the kind of transition that is assumed.", "Measured: band gap 4.0 eV (powder, polymerisable complex gel synthesis).", "Measured: band gap 4.0 eV (tungsten bronze)."], "ground_state": {"method": "r²SCAN", "program": "dft", "energy_above_hull_meV_per_atom": 0, "band_gap_eV": 3.25, "band_gap_with_spin_orbit_eV": 3.22, "magnetic_order": "none"}, "notes_on_the_results": {"on_the_method": {"known_error": "In our tests on 35 oxides of early transition metals to which it gave over 4 eV, HSE06's gap was always wider than the measured one, mostly an edge of absorption, by 1.0 eV on average."}}, "run_times": {"this_property": ["HSE06 single point with band energies, 2 runs (20 atoms): 10 s (20 k-points, bands at 1 k-point) and 23 s (45 k-points, bands at 4 k-points) on 16 vCPUs.", "HSE06+SOC single point with band energies (20 atoms, 20 k-points, bands at 1 k-point): 88 s on 16 vCPUs (AMD EPYC).", "Together these used 32 vCPU-minutes."]}}